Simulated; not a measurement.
{"formula": "Y2ScVO6", "space_group": "R3", "property": "altermagnetism and spin splitting", "method": {"name": "r²SCAN+U (U = 1 eV on V)", "program": "dft", "known_error": "Its classing of a given order agreed with a second analysis for all 137 antiferromagnets in our tests, so it is as sure as the calculated order and structure."}, "notes": ["These values belong to the calculated collinear order, which may well not be the real one, and another order would have others.", "The remaining notes are on the crystal's structure and ground state.", "In our tests on oxides, the gap in r²SCAN with a U missed measured ones by 0.5 eV on average, and was about as often too wide as too narrow.", "r²SCAN+U can choose the wrong magnetic order, or give one to a crystal that really has none."], "caution": "The crystal's structure or ground state is in some doubt; see the notes after the results.", "structure": {"cell": {"a": 5.496, "c": 14.077}, "sites": [["Y", "3a", 0, 0, 0], ["Y", "3a", 0, 0, 0.4969], ["Sc", "3a", 0, 0, 0.2209], ["V", "3a", 0, 0, 0.7179], ["O", "9b", 0.0639, 0.3464, 0.7876], ["O", "9b", 0.0702, 0.7121, 0.2898]], "relaxed_in": "r²SCAN+U (U = 1 eV on V)", "starting_structure": "a calculated one from the Alexandria database"}, "values": {"is_altermagnet": false, "largest_spin_moment_within_a_sphere_μB": 1.53}, "ground_state": {"method": "r²SCAN+U", "program": "dft", "energy_above_hull_meV_per_atom": 59, "magnetic_order": "antiferromagnetic", "kind_of_order_is_decided_in_this_method": false}, "notes_on_the_results": {"notes": ["In the calculated order, spins are opposed in 2/3 of the V–V pairs at 5.50 Å and in 1/3 at 5.66 Å. The real crystal's pattern can be another.", "It isn't an altermagnet, since a translation takes one spin's atoms to the other's, which makes the two spins' bands the same at every k-point. None of the orders that were searched is one.", "The remaining notes are on the crystal's structure and ground state.", "The magnetic order is undecided, since the lowest states are too close to rank with confidence.", "The gap depends on the order: in r²SCAN+U and on the same k-points, another state, with a net moment of 2.0 μB per formula unit, has a gap that is 0.07 eV narrower."]}}